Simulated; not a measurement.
{"formula": "Pb6O4(BO3)(NO3)", "space_group": "Pmmn", "property": "electric field gradients and quadrupole couplings", "method": {"name": "r²SCAN+rVV10", "program": "dft", "known_error": "In our tests on 74 crystals, 83 quadrupole couplings of various elements lay typically 10% from the measured ones, and within 25% four times in five, though small ones can be far off."}, "notes": ["The gradients are for atoms at rest. Vzz is the tensor's principal value of largest size. A coupling is the size of eQVzz/h, for the isotope's tabulated quadrupole moment Q (Stone, IAEA, INDC(NDS)-0833, 2021). A site's number counts its element's sites in the structure's order.", "Spin–orbit coupling is left out, which can move the gradients at and beside Pb. In our tests it moved some heavy elements' by next to nothing, and Bi's in Bi₂Se₃ by over half.", "We haven't compared a gradient at Pb1, Pb2, Pb3 and Pb4 with measurement, so the known error doesn't cover it.", "The remaining notes are on the crystal's structure and ground state.", "The gap in r²SCAN+rVV10 is typically 20 to 30% too narrow, by our tests."], "caution": "Some of these results are doubtful; see the notes after them.", "structure": {"origin_choice": 2, "cell": {"a": 5.714, "b": 9.388, "c": 11.271}, "sites": [["Pb", "2a", 0.25, 0.25, 0.1324], ["Pb", "2b", 0.25, 0.75, 0.6445], ["Pb", "4e", 0.25, 0.0096, 0.38], ["Pb", "4e", 0.25, 0.0573, 0.8223], ["B", "2a", 0.25, 0.25, 0.5731], ["N", "2b", 0.25, 0.75, 0.0923], ["O", "2a", 0.25, 0.25, 0.4486], ["O", "2b", 0.25, 0.75, 0.205], ["O", "4e", 0.25, 0.1199, 0.6281], ["O", "4e", 0.25, 0.634, 0.0378], ["O", "8g", 0.0024, 0.1023, 0.2449]], "relaxed_in": "r²SCAN+rVV10", "starting_structure": "a measured one from the Crystallography Open Database"}, "values": {"sites": {"Pb1": {"Vzz_1e21_V_per_m2": -23.7, "asymmetry": 0.08}, "Pb2": {"Vzz_1e21_V_per_m2": -22.9, "asymmetry": 0.02}, "Pb3": {"Vzz_1e21_V_per_m2": -47.9, "asymmetry": 0.39}, "Pb4": {"Vzz_1e21_V_per_m2": -48.1, "asymmetry": 0.17}, "B": {"Vzz_1e21_V_per_m2": 2.59, "asymmetry": 0.17, "Vzz_axis": "along a", "isotope": "11B", "quadrupole_coupling_size_MHz": 2.54, "highest_NQR_line_MHz": 1.28}, "N": {"Vzz_1e21_V_per_m2": -0.38, "asymmetry": 0.64, "isotope": "14N", "quadrupole_coupling_size_MHz": 0.188, "highest_NQR_line_MHz": 0.171}, "O1": {"Vzz_1e21_V_per_m2": 3.05, "asymmetry": 0.95, "isotope": "17O", "quadrupole_coupling_size_MHz": 1.89, "highest_NQR_line_MHz": 0.504}, "O2": {"Vzz_1e21_V_per_m2": 21.7, "asymmetry": 0.8, "isotope": "17O", "quadrupole_coupling_size_MHz": 13.4, "highest_NQR_line_MHz": 3.67}, "O3": {"Vzz_1e21_V_per_m2": 4.8, "asymmetry": 0.59, "isotope": "17O", "quadrupole_coupling_size_MHz": 2.97, "highest_NQR_line_MHz": 0.842}, "O4": {"Vzz_1e21_V_per_m2": 21.3, "asymmetry": 0.94, "isotope": "17O", "quadrupole_coupling_size_MHz": 13.2, "highest_NQR_line_MHz": 3.52}, "O5": {"Vzz_1e21_V_per_m2": 1.56, "asymmetry": 0.76, "isotope": "17O", "quadrupole_coupling_size_MHz": 0.964, "highest_NQR_line_MHz": 0.265}}}, "ground_state": {"method": "r²SCAN+rVV10", "program": "dft", "energy_above_hull_meV_per_atom": 0, "magnetic_order": "none"}, "notes_on_the_results": {"notes": ["By Löwdin's projections, B's p orbital along the axis of Vzz holds 0.56 electrons, and the two across it 0.64 each on average. These counts move charge from anions to cations, so they compare only between sites with like neighbours, and to about 0.03 electron. In our tests an imbalance of under 0.2 electron followed the gradient poorly.", "Where the asymmetry is near 1, Vzz's sign and axis say little."]}, "run_times": {"this_property": ["r²SCAN+rVV10 single point with electric field gradients (36 atoms, 60 k-points): 21 s on 16 vCPUs (AMD EPYC).", "r²SCAN+rVV10 single point (36 atoms, 60 k-points): 31 s on 16 vCPUs (AMD EPYC).", "Together these used 14 vCPU-minutes."]}}